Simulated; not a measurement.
{"subject": "Diffusion of one Si adatom on bare anatase TiO₂(101)", "series": ["Adatoms on bare anatase TiO₂(101), in which the adatom changes", "Si adatoms on bare faces of compounds and semiconductors, in which the substrate changes"], "substrate": "The cell has Ti₄₈O₉₆ and one adatom, in 11.33 × 10.25 Å at 90°, and is 28.3 Å high. The slab was cut from the bulk crystal, with 4 corrugated layers, of which the lowest is held. Its back is bare. Its lattice constants are r²SCAN+rVV10's. The clean slab was relaxed in each semilocal method, also from one random shake, which found nothing lower by over 0.02 eV.", "method": {"r²SCAN+rVV10": "Plane-wave PAW in the DFT code, with a cutoff of 570 eV (the middle of a smooth one), 2 × 2 k-points shifted off Γ, Gaussian smearing of 0.01 eV extrapolated to zero, and a dipole correction. Spin is collinear, with a free moment. Each site and saddle is converged to 0.03 eV/Å on DFT's own forces, and each saddle's DFT curvature along its path is negative or nearly zero, unless a doubt says otherwise. Forces had an SCF tolerance of 1e-6 eV an atom, which is looser than the default. Each energy had the default, and the program's search for lower electronic states.", "rev-vdW-DF2": "Converged in the same way in the same cell, with a cutoff of 510 eV. Its points began at r²SCAN+rVV10's, and it had no search of its own for other sites or paths.", "PBEsol": "Converged in the same way in the same cell, with a cutoff of 510 eV. Its points began at r²SCAN+rVV10's, and it had no search of its own for other sites or paths.", "HSE06+D3(BJ)": "Single points on r²SCAN+rVV10's structures, at 510 eV, with the search for lower electronic states. D3 has its published weights, under which its coefficients can jump along a path, so the barriers are HSE06's without it. Only each route's highest saddle was repeated.", "search": "The learned potential PET-MAD-S v1.6.0, corrected to this case's 235 r²SCAN+rVV10 points, proposed the structures. From 14 unlike places it found 22 sites and traced 38 paths between sites. Exchange with the surface's atoms isn't covered. Every energy here is DFT's, but which sites a saddle joins, and the stability of each point in other directions, rest on that corrected potential. Its last rounds also let routes stop at minima beneath the surface that lie above the lowest site, and those then count among its sites.", "left_out": "The energies have no zero-point or thermal part, and no spin–orbit coupling. The cell is neutral, and the surface has no defects but those named."}, "known_errors": ["Against 87 measured barriers on flat faces, mostly of metals, r²SCAN+rVV10's median error is 26% (0.08 eV), more often too high than too low, which misses our mark of 20%. Between cases that share an adatom or a substrate and differ by over 0.1 eV, it has the right order in 169 of 186 pairs, with a mean error of 47% of the mean difference. The measurements have errors too, and those of different laboratories sometimes differ severalfold. Only 9 of them aren't on metals (Ge(001), Si(001), TiO2(110), graphene), and there the median error is 31% (0.09 eV), or 26% in PBEsol.", "Against 26 measured adsorption energies of metal atoms, nearly all on metals, r²SCAN+rVV10's median error is 26% (0.53 eV; always guessing the measured median gives 15%), and it binds too strongly in 21. That misses our mark of 10%.", "A harder search from other starts, begun on another potential, was made for 19 random cases of this sort (4 slower ones, on the less symmetric faces above all, had not ended, and may do worse). It changed 1 of 18 barriers by over 0.03 eV (+0.12 eV), and 3 more had a value in only one of the searches. Rearranged structures are only met by chance, and it met one over 0.1 eV below the usual search's lowest in 4 of those cases. In one its lowest site was 0.1 eV (3%) lower.", "Thicker or wider slabs of this sort weren't tried with an adatom."], "meanings": "An adsorption energy is from the clean slab and the free atom, and is negative where the atom binds. A barrier for hopping is the highest saddle on the lowest route that was found from the adatom's lowest site to a copy of it, less that site's energy. A structure counts as rearranged, and not as a site, if an atom of the slab has left its place, or if the adatom lies over 2 Å below where it would touch the slab from above (by covalent radii).", "doubts": ["Some of these results are doubtful; see the notes after them."], "energies_eV": {"barrier for hopping, in the easiest direction": {"r²SCAN+rVV10": 1.269, "rev-vdW-DF2": 1.054, "PBEsol": 1.248, "HSE06": 1.256}, "barrier for hopping, in any other direction": {"r²SCAN+rVV10": 2.11, "rev-vdW-DF2": 2.058, "PBEsol": 2.221, "HSE06": 1.534}, "adsorption energy": {"r²SCAN+rVV10": -4.279, "rev-vdW-DF2": -4.332, "PBEsol": -4.681, "HSE06+D3(BJ)": -3.773}, "adsorption energy in the rearranged structure": {"r²SCAN+rVV10": -5.179}}, "agreement_between_methods": ["The barrier for hopping spans 0.215 eV among these 4 methods, or 18% of their mean size.", "The adsorption energy spans 0.908 eV among these 4 methods, or 21% of their mean size.", "They agree on the sign of each energy that more than one of them gives."], "routes_in_r²SCAN+rVV10": {"barrier for hopping, in the easiest direction": "The route runs along [010]. On the corrected potential the route has 2 moves, of 2.1 and 2.1 Å, and advances by (3.8, 0.0) Å.", "barrier for hopping, in any other direction": "The route runs across [010]. On the corrected potential the route has 6 moves, of 2.1, 1.6, 1.3, 0.1, 0.9 and 0.7 Å, and advances by (1.9, 5.1) Å. A move of under 0.3 Å is the surface's own rearrangement, such as a dimer's flip."}, "sites_and_saddles_in_r²SCAN+rVV10": {"lowest site": {"nearest_neighbours_A": "2 O at 1.74, 1 O at 1.85, 2 Ti at 2.93, 1 Ti at 3.07", "height_over_the_clean_slab's_outermost_atom_A": 0.52, "most_displaced_atom_of_the_slab": "O, by 0.44 Å", "adatom's_Bader_charge_e": 1.8, "adatom's_Hirshfeld_moment_muB": 0.0, "highest_filled_and_lowest_empty_level_at_the_sampled_k_points_from_the_vacuum_eV": {"r²SCAN+rVV10": [-4.71, -4.55], "HSE06+D3(BJ)": [-4.5, -4.14]}, "atoms_around_the_adatom_A": "Si 0.00 0.00 0.00; O -1.46 -0.84 -0.45; O 1.46 -0.84 -0.45; O 0.00 0.67 -1.72; Ti -1.96 0.44 -2.13; Ti 1.96 0.45 -2.13; Ti 0.00 2.77 -1.31; O -1.89 2.21 -1.25; O 1.89 2.21 -1.25; O 0.00 -2.95 -1.24; Ti 1.89 -2.45 -1.41; Ti -1.89 -2.45 -1.42; O 1.98 -1.45 -2.88; O -1.98 -1.45 -2.88"}, "saddle of the hop in the easiest direction": {"energy_over_the_lowest_site_eV": 1.269, "nearest_neighbours_A": "1 O at 1.66, 1 O at 1.76, 1 O at 2.59, 1 Ti at 2.74", "height_over_the_clean_slab's_outermost_atom_A": 0.93, "most_displaced_atom_of_the_slab": "O, by 0.57 Å", "adatom's_Bader_charge_e": 1.68, "adatom's_Hirshfeld_moment_muB": 0.0, "highest_filled_and_lowest_empty_level_at_the_sampled_k_points_from_the_vacuum_eV": {"r²SCAN+rVV10": [-4.41, -4.24], "HSE06+D3(BJ)": [-4.18, -3.82]}, "adatom's_rough_share_of_the_motion_along_the_path": 0.72, "atoms_around_the_adatom_A": "Si 0.00 0.00 0.00; O 0.52 -1.35 -0.80; O 0.55 1.26 -1.10; O -1.30 0.12 -2.23; Ti 0.58 -0.30 -2.67; Ti -1.45 2.08 -1.74; O 2.37 0.12 -2.40; Ti 2.46 2.05 -1.71; Ti 0.53 -3.13 -1.78; O -3.22 -1.45 -0.92; O 0.54 -2.11 -3.27; O -3.25 1.58 -1.61; O -1.34 3.67 -0.89; Ti -3.26 -0.29 -2.38; O -1.34 -3.55 -1.55"}, "saddle of the hop in another direction": {"energy_over_the_lowest_site_eV": 2.11, "nearest_neighbours_A": "1 O at 1.73, 1 O at 2.48, 1 Ti at 2.52, 1 Ti at 2.83", "height_over_the_clean_slab's_outermost_atom_A": 0.95, "most_displaced_atom_of_the_slab": "Ti, by 0.22 Å", "adatom's_Bader_charge_e": 0.83, "adatom's_Hirshfeld_moment_muB": 0.0, "highest_filled_and_lowest_empty_level_at_the_sampled_k_points_from_the_vacuum_eV": {"r²SCAN+rVV10": [-5.23, -4.64], "HSE06+D3(BJ)": [-5.48, -4.28]}, "adatom's_rough_share_of_the_motion_along_the_path": 0.69, "atoms_around_the_adatom_A": "Si 0.00 0.00 0.00; O -0.27 -0.24 -1.69; O 1.53 1.75 -0.88; Ti 1.81 0.07 -1.75; Ti -2.24 0.18 -1.72; O -2.26 1.83 -0.93; Ti -0.26 -2.25 -2.48; O 1.64 -1.80 -2.34; O -0.26 -3.35 -0.99; O -2.12 -1.79 -2.33; O 1.61 1.14 -3.29; O 3.61 -0.42 -1.54; Ti 1.56 2.88 -2.33; O -2.15 1.12 -3.29; O -0.29 3.32 -2.36"}, "other site 1": {"energy_over_the_lowest_site_eV": 0.226, "nearest_neighbours_A": "2 O at 1.61, 1 O at 1.64, 1 O at 1.68, 2 Ti at 2.63", "height_over_the_clean_slab's_outermost_atom_A": -0.11, "most_displaced_atom_of_the_slab": "O, by 0.77 Å", "adatom's_Bader_charge_e": 3.29, "adatom's_Hirshfeld_moment_muB": 0.01, "cell's_moment_muB": 2.0, "highest_filled_and_lowest_empty_level_at_the_sampled_k_points_from_the_vacuum_eV": {"r²SCAN+rVV10": [-4.42, -4.26]}, "atoms_around_the_adatom_A": "Si 0.00 0.00 0.00; O -1.50 -0.09 0.58; O 1.50 -0.10 0.59; O 0.00 1.35 -0.94; O 0.00 -1.47 -0.83; Ti 2.14 -1.34 -0.76; Ti -2.14 -1.34 -0.76; O 2.12 -0.20 -2.13; O -2.13 -0.21 -2.13; Ti -1.94 1.73 -1.55; Ti 1.94 1.73 -1.55; Ti 0.00 -3.51 -1.47; O 1.77 3.38 -0.50; O -1.76 3.38 -0.49; O 1.90 -3.12 -1.27; O -1.90 -3.12 -1.27; O 0.00 -0.19 -4.11; Ti 0.00 4.11 -0.57"}, "other site 2": {"energy_over_the_lowest_site_eV": 1.243, "nearest_neighbours_A": "1 O at 1.65, 1 O at 1.74, 1 Ti at 2.83", "height_over_the_clean_slab's_outermost_atom_A": 1.1, "most_displaced_atom_of_the_slab": "O, by 0.62 Å", "adatom's_Bader_charge_e": 1.69, "adatom's_Hirshfeld_moment_muB": 0.0, "highest_filled_and_lowest_empty_level_at_the_sampled_k_points_from_the_vacuum_eV": {"r²SCAN+rVV10": [-4.38, -4.22]}, "atoms_around_the_adatom_A": "Si 0.00 0.00 0.00; O 0.00 -1.35 -0.95; O 0.00 1.24 -1.22; Ti 0.00 -0.29 -2.82; O -1.83 0.14 -2.52; O 1.84 0.14 -2.52; Ti -1.96 2.06 -1.89; Ti 1.96 2.06 -1.89; Ti 0.00 -3.14 -1.94; O 0.00 -2.11 -3.42; O -3.73 -1.44 -1.09; O 3.73 -1.44 -1.09"}, "other site 3": {"energy_over_the_lowest_site_eV": 1.374, "nearest_neighbours_A": "1 O at 1.63, 1 Ti at 2.56", "height_over_the_clean_slab's_outermost_atom_A": 1.54, "most_displaced_atom_of_the_slab": "O, by 0.28 Å", "adatom's_Bader_charge_e": 0.93, "adatom's_Hirshfeld_moment_muB": 0.0, "highest_filled_and_lowest_empty_level_at_the_sampled_k_points_from_the_vacuum_eV": {"r²SCAN+rVV10": [-4.98, -4.57]}, "atoms_around_the_adatom_A": "Si 0.00 0.00 0.00; O 0.01 0.95 -1.33; Ti 0.01 -0.98 -2.36; O -1.90 -1.35 -2.20; O 1.93 -1.35 -2.21; Ti 0.01 1.90 -3.02; O 0.01 0.19 -3.88; O 0.01 -2.82 -2.95; O -3.75 0.74 -1.53; O 3.78 0.74 -1.53; O -1.87 2.29 -2.91; O 1.89 2.29 -2.91"}, "rearranged structure": {"energy_over_the_lowest_site_eV": -0.9, "place": "beneath the surface", "nearest_neighbours_A": "1 O at 1.68, 1 O at 1.69, 1 O at 1.70, 2 O at 1.75, 2 Ti at 2.82, 2 Ti at 2.91, 2 Ti at 2.96", "height_over_the_clean_slab's_outermost_atom_A": -3.41, "most_displaced_atom_of_the_slab": "O, by 0.64 Å", "adatom's_Bader_charge_e": 3.32, "adatom's_Hirshfeld_moment_muB": 0.0, "highest_filled_and_lowest_empty_level_at_the_sampled_k_points_from_the_vacuum_eV": {"r²SCAN+rVV10": [-4.56, -4.42]}, "atoms_around_the_adatom_A": "Si 0.00 0.00 0.00; O 0.00 -1.54 -0.68; O 0.00 -0.01 1.69; O 0.00 1.22 -1.19; O 1.75 0.09 0.03; O -1.75 0.09 0.03; Ti -2.02 -1.76 -0.89; Ti 2.02 -1.76 -0.89; Ti -2.01 1.19 -1.72; Ti 2.01 1.19 -1.72; Ti -1.99 -0.42 2.15; Ti 1.99 -0.42 2.15; O 0.00 2.86 1.15; O -1.99 -2.19 1.09; O 1.99 -2.19 1.09; O -1.97 -0.64 -2.41; O 1.97 -0.64 -2.41; Ti 0.00 2.02 2.74; Ti 0.00 3.41 -0.74; O 1.85 2.98 -0.97; O -1.85 2.98 -0.97; O -1.84 1.38 2.92; O 1.84 1.38 2.93"}}, "clean_surface": {"band_edges_on_a_Γ_centred_2x2_mesh_from_the_vacuum_eV": {"r²SCAN+rVV10": [-7.74, -4.99], "HSE06+D3(BJ)": [-8.47, -4.58]}, "the_same_at_the_k_points_of_the_adatom's_runs,_which_can_miss_the_edges": {"r²SCAN+rVV10": [-7.77, -4.86], "HSE06+D3(BJ)": [-8.5, -4.44]}}, "free_atom": {"moment_muB": {"r²SCAN+rVV10": 2.0, "rev-vdW-DF2": 2.0, "PBEsol": 2.0, "HSE06+D3(BJ)": 2.0}}, "notes_on_the_results": {"doubts": ["The search in r²SCAN+rVV10 ended with a site or path that DFT hadn't converged and that might change a barrier.", "The search met a structure in which the atom has gone beneath the surface, or displaced or reacted with its atoms, and which is 0.90 eV lower in r²SCAN+rVV10. So any barriers are those of a metastable adatom, and the barrier to that structure, which wasn't calculated, may be lower.", "In r²SCAN+rVV10 a path between sites that is lower than the hop leads down into a rearranged structure, on the corrected potential. It wasn't counted as a hop, so the atom may well sink or react before it hops, and no rates are given.", "For the saddle of the hop in the easiest direction, other site 2 and rearranged structure, the program warned in r²SCAN+rVV10 that it couldn't confirm the electronic state as the lowest.", "For the lowest site and saddle of the hop in the easiest direction, the program warned in HSE06+D3(BJ) that the gap may close between the k-points.", "For the lowest site and saddle of the hop in the easiest direction, the program warned in HSE06+D3(BJ) that it couldn't confirm the electronic state as the lowest."]}, "run_times": ["r²SCAN+rVV10 relaxation of a clean slab (144 atoms): 575 s on 16 vCPUs (Intel Xeon).", "search for sites and paths on the learned potential PET-MAD-S v1.6.0 (145 atoms): 2,212 s on 16 vCPUs (AMD EPYC).", "r²SCAN+rVV10 single points that steer the search in the DFT code, 8 runs (145 atoms): 535 to 1,708 s each on 16 vCPUs (AMD EPYC, AMD EPYC 9755, Intel Xeon, Intel Xeon 6975P-C).", "search for sites and paths on the learned potential PET-MAD-S v1.6.0, corrected to the DFT points so far, 14 runs (145 atoms): 2,398 to 14,589 s each on 16 vCPUs (AMD EPYC, Intel Xeon).", "r²SCAN+rVV10 points that settle a minimum, and its search for lower states, in the DFT code, 4 runs (145 atoms): 1,750 to 4,801 s each on 16 vCPUs (AMD EPYC, Intel Xeon).", "r²SCAN+rVV10 points that settle a saddle, and its search for lower states, in the DFT code, 5 runs (145 atoms): 920 to 3,847 s each on 16 vCPUs (AMD EPYC, Intel Xeon).", "r²SCAN+rVV10 points that settle a saddle, and its search for lower states, in the DFT code, 15 runs (145 atoms): 78 to 326 s each on one H100.", "r²SCAN+rVV10 single points that steer the search in the DFT code, 4 runs (145 atoms): 19 to 32 s each on one H100.", "r²SCAN+rVV10 points that settle a minimum, and its search for lower states, in the DFT code, 6 runs (145 atoms): 129 to 196 s each on one H100.", "r²SCAN+rVV10 single point of a clean slab, with the search for lower states, in the DFT code (144 atoms): 631 s on 16 vCPUs (Intel Xeon).", "r²SCAN+rVV10 states of a free atom in the DFT code (1 atoms): 167 s on 8 vCPUs (AMD EPYC).", "r²SCAN+rVV10 single point of a clean slab, for its band edges, in the DFT code (144 atoms): 10 s on one H200.", "r²SCAN+rVV10 single points for the adatom's vibrations in the DFT code, 3 runs (145 atoms): 31 to 47 s each on one H100.", "rev-vdW-DF2 relaxation of a clean slab, 2 runs (144 atoms): 95 to 493 s each on 16 vCPUs (AMD EPYC 9755, Intel Xeon).", "rev-vdW-DF2 single point of a clean slab, with the search for lower states, in the DFT code (144 atoms): 409 s on 16 vCPUs (Intel Xeon).", "rev-vdW-DF2 states of a free atom in the DFT code (1 atoms): 146 s on 8 vCPUs (AMD EPYC).", "rev-vdW-DF2 points that settle a saddle, and its search for lower states, in the DFT code, 3 runs (145 atoms): 70 to 115 s each on one H100.", "rev-vdW-DF2 points that settle a minimum, and its search for lower states, in the DFT code, 2 runs (145 atoms): 61 to 84 s each on one H100.", "PBEsol relaxation of a clean slab, 2 runs (144 atoms): 51 to 389 s each on 16 vCPUs (AMD EPYC 9755).", "PBEsol single point of a clean slab, with the search for lower states, in the DFT code (144 atoms): 182 s on 16 vCPUs (Intel Xeon 6975P-C).", "PBEsol states of a free atom in the DFT code (1 atoms): 57 s on 8 vCPUs (AMD EPYC).", "PBEsol points that settle a saddle, and its search for lower states, in the DFT code, 3 runs (145 atoms): 58 to 68 s each on one H100.", "PBEsol points that settle a minimum, and its search for lower states, in the DFT code, 2 runs (145 atoms): 41 to 78 s each on one H100.", "HSE06+D3(BJ) single point of a clean slab, with the search for lower states, in the DFT code (144 atoms): 79 s on one H100.", "HSE06+D3(BJ) states of a free atom in the DFT code (1 atoms): 137 s on 8 vCPUs (AMD EPYC).", "HSE06+D3(BJ) single point of a clean slab, for its band edges, in the DFT code (144 atoms): 15 s on one H100.", "HSE06+D3(BJ) single points, with the search for lower states, in the DFT code (145 atoms): 401 s on one H100."]}